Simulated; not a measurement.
{"formula": "C20H18N4NiO6", "space_group": "P-1", "property": "relaxed structure and formation energy", "method": {"name": "r²SCAN+rVV10", "program": "dft", "known_error": "On molecular and organic crystals with hydrogen in our tests, none with a Hubbard U, it put 14 formation energies 0.1 eV per atom below their measured enthalpies, and made volumes 5% too small, on average. Its competing phases and elements may have used one too. Put on one zero, their energies agreed within 0.13 meV per atom in nine of ten, but about one magnetic run in fifty ended in another state."}, "notes": ["The hull is built from a list of measured and predicted phases of these elements, in the same method. Most of those were relaxed by a learned potential and then loosely by DFT, which in a few left the potential's cell as it was.", "In our tests the cohesive energies of 22 transition metals missed by 0.4 eV per atom on average, and a compound carries its elements' errors in proportion.", "The formation energy leaves out zero-point energy, which matters with so much hydrogen, and in our tests those of compounds rich in N–H bonds lay 0.06 to 0.19 eV per atom below their measured enthalpies.", "An organic compound can lie far above the hull and still keep, since its bonds change only over high barriers.", "The groups are judged by their atoms' distances, and leave out bonds to metals.", "A label such as N1 counts that element's sites, in the structure's order.", "The formation energy is relative to N₂ molecules, H₂ molecules, ferromagnetic fcc Ni, graphite and O₂ molecules.", "Our list of phases has no other structure of this formula, so none was compared.", "Without a U, the gap in r²SCAN+rVV10 of a compound with moments on an open d shell can be several times too narrow.", "r²SCAN+rVV10 can choose the wrong magnetic order, or give one to a crystal that really has none."], "caution": "Some of these results are doubtful; see the notes after them.", "structure": {"cell": {"a": 6.454, "b": 6.964, "c": 10.195, "alpha": 79.79, "beta": 81.82, "gamma": 74.73}, "sites": [["N", "2i", 0.2203, 0.7392, 0.0565], ["N", "2i", 0.3482, 0.7001, 0.1565], ["H", "2i", 0.0439, 0.4713, 0.3733], ["H", "2i", 0.0166, 0.7972, 0.4398], ["H", "2i", 0.1158, 0.9043, 0.7611], ["H", "2i", 0.1156, 0.5553, 0.9555], ["H", "2i", 0.224, 0.3845, 0.7889], ["H", "2i", 0.3024, 0.9781, 0.8006], ["H", "2i", 0.3528, 0.9139, 0.4151], ["H", "2i", 0.3883, 0.822, 0.1841], ["H", "2i", 0.3833, 0.2225, 0.4174], ["Ni", "1a", 0, 0, 0], ["C", "2i", 0.1001, 0.5842, 0.6165], ["C", "2i", 0.1341, 0.7346, 0.5121], ["C", "2i", 0.2063, 0.5624, 0.034], ["C", "2i", 0.2511, 0.5028, 0.7083], ["C", "2i", 0.3187, 0.1924, 0.1205], ["C", "2i", 0.3197, 0.4046, 0.1216], ["C", "2i", 0.322, 0.8019, 0.4989], ["C", "2i", 0.4135, 0.5009, 0.1991], ["C", "2i", 0.436, 0.5759, 0.6985], ["C", "2i", 0.4713, 0.7242, 0.5921], ["O", "2i", 0.1428, 0.0091, 0.8021], ["O", "2i", 0.1944, 0.1699, 0.042], ["O", "2i", 0.4318, 0.0509, 0.1956]], "relaxed_in": "r²SCAN+rVV10", "before_relaxation": {"source": "a measured one from the Crystallography Open Database", "space_group": "P-1", "cell": {"a": 6.614, "b": 6.987, "c": 10.441, "alpha": 79.74, "beta": 83, "gamma": 75.09}, "sites": [["N", "2i", 0.2188, 0.737, 0.0581], ["N", "2i", 0.3472, 0.6971, 0.1559], ["H", "2i", 0.0104, 0.4628, 0.3735], ["H", "2i", 0.0464, 0.7835, 0.4555], ["H", "2i", 0.1113, 0.9154, 0.7742], ["H", "2i", 0.1303, 0.542, 0.9721], ["H", "2i", 0.2365, 0.4049, 0.7783], ["H", "2i", 0.2728, 0.9928, 0.8122], ["H", "2i", 0.3504, 0.8914, 0.4344], ["H", "2i", 0.3829, 0.7875, 0.1881], ["H", "2i", 0.4084, 0.2307, 0.4114], ["Ni", "1a", 0, 0, 0], ["C", "2i", 0.1111, 0.5834, 0.619], ["C", "2i", 0.1455, 0.73, 0.5164], ["C", "2i", 0.206, 0.56, 0.0366], ["C", "2i", 0.2581, 0.5055, 0.7105], ["C", "2i", 0.3151, 0.1905, 0.1226], ["C", "2i", 0.3192, 0.4032, 0.1218], ["C", "2i", 0.3256, 0.796, 0.5048], ["C", "2i", 0.4125, 0.4983, 0.1968], ["C", "2i", 0.4374, 0.5775, 0.7011], ["C", "2i", 0.4708, 0.722, 0.5968], ["O", "2i", 0.1455, 0.0138, 0.8093], ["O", "2i", 0.1861, 0.1688, 0.0503], ["O", "2i", 0.4304, 0.0503, 0.1932]]}}, "values": {"formation_energy_eV_per_atom": -0.286, "energy_above_hull_meV_per_atom": 189, "cohesive_energy_eV_per_atom": 5.13, "band_gap_eV": 3.18, "gap_is_direct": false, "least_direct_gap_eV": 3.19, "density_g_per_cm3": 1.8, "volume_Å3_per_atom": 8.83, "magnetic_order": "ferromagnetic", "kind_of_order_is_decided_in_this_method": false, "net_moment_μB_per_formula_unit": 2.0, "covalent_groups_of_non_metals_per_formula_unit": {"C10H7N2O2": 2, "H2O": 2}, "dimensions_of_bonding": 1, "is_polar": false, "nearest_neighbours_Å": {"H–O": 0.97, "N–H": 1.04, "H–C": 1.07, "C–O": 1.27, "N–C": 1.32, "C–C": 1.39, "N–Ni": 2.04}, "neighbours": {"N1": "1 C at 1.32 Å, 1 N at 1.35 Å (C–N–N 106°) and 1 Ni at 2.04 Å", "N2": "1 H at 1.04 Å, 1 N at 1.35 Å and 1 C at 1.35 Å (N–N–C 112°)", "H1, H2, H4, H5, H7 and H9": "1 C at 1.07 to 1.09 Å", "H3": "1 O at 0.97 Å", "H6": "1 O at 0.99 Å, facing 1 O at 1.68 Å (O–H···O 174°)", "H8": "1 N at 1.04 Å, facing 1 O at 1.72 Å (N–H···O 167°)", "Ni": "2 N at 2.04 Å and 4 O (2 at 2.07 and 2 at 2.09 Å) [NiN₂O₄ octahedron]", "C1, C2, C4, C7 and C10": "1 H at 1.08 to 1.09 Å and 2 C at 1.39 to 1.40 Å (C–C–C 120°)", "C3": "1 H at 1.07 Å, 1 N at 1.32 Å and 1 C at 1.40 Å (N–C–C 112°)", "C5": "2 O at 1.27 Å (125° apart) and 1 C at 1.48 Å", "C6 and C9": "3 C at 1.40 to 1.48 Å", "C8": "1 N at 1.35 Å and 2 C at 1.41 and 1.46 Å", "O1": "2 H at 0.97 and 0.99 Å (105° apart) and 1 Ni at 2.09 Å", "O2": "1 C at 1.27 Å and 1 Ni at 2.07 Å (C–O–Ni 148°)", "O3": "1 C at 1.27 Å"}, "lowest_mixture_of_other_formulas": [{"formula": "C", "share_of_atoms": 0.378}, {"formula": "(NH4)2CO3·H2O", "space_group": "Pnma", "share_of_atoms": 0.347, "formation_energy_eV_per_atom": -0.855, "structure_is_from": "OQMD"}, {"formula": "NH3·H2O", "space_group": "Pbca", "share_of_atoms": 0.143, "formation_energy_eV_per_atom": -0.675}, {"formula": "NH4CH2O2N", "space_group": "Ibam", "share_of_atoms": 0.112, "formation_energy_eV_per_atom": -0.731, "structure_is_from": "the Materials Project"}, {"formula": "Ni", "share_of_atoms": 0.02}], "energy_above_that_mixture_meV_per_atom": 189}, "measured": ["Measured at an unlisted temperature: a = 6.614 Å, b = 6.987 Å, c = 10.441 Å, α = 79.74°, β = 83.00° and γ = 75.09° (Gong et al., New Journal of Chemistry, 2011; COD 7052618). The relaxed volume is 5.4% smaller. In the measured cell, the relaxed fractional coordinates put every atom but H within 0.10 Å of its measured place, and every H within 0.26 Å. A measured place of H is often rough, above all where it was found with X-rays, which hardly see H and put it too near the atom that it is bonded to."], "notes_on_the_results": {"notes": ["DFT reaches this structure both by itself and after a learned potential has taken the relaxation's first steps. No distortion of lower symmetry was looked for, except any that an order of spins or orbitals brings, so the crystal may be unstable against one.", "The lowest orders that were compared lie within 1 meV per magnetic atom of each other, so in this method the crystal would order only below about 10 K, if at all, unless other pairs of spins couple more strongly.", "Its volume ends 5% smaller than in the measured structure from which it began. The calculation leaves out thermal and zero-point expansion.", "The strongest bonds, judged by their lengths, form chains, and the shortest contact between those is H–O at 1.68 Å. Between atoms other than H it is O–O at 2.67 Å.", "The magnetic order is undecided, since the lowest states are too close to rank with confidence.", "The band gap is indirect, from the zone-boundary point k = (0.5, 0.5, 0.5) to the zone-boundary point k = (0.5, 0.5, 0). Both edges of the gap belong to the minority spin. The least direct gap within one spin lies at the zone-boundary point k = (0.5, 0.5, 0). Here k is in the reciprocal axes of the conventional cell."]}, "run_times": {"relaxation_and_ground_state": ["The learned potential PET-OMat, first guess at the structure, which DFT may not use (49 atoms): 24 s on 4 vCPUs (Intel Xeon).", "r²SCAN+rVV10 single point, 17 runs: from 8 s (49 atoms, 18 k-points, spin-polarised, light settings) to 21 s (98 atoms, 12 k-points, spin-polarised, light settings) on 16 vCPUs (AMD EPYC), summing to 3.6 min.", "r²SCAN+rVV10 relaxation, 6 runs (spin-polarised): from 14 s (49 atoms, 24 k-points, 2 steps) to 60 s (98 atoms, 56 k-points, 2 steps) on 16 vCPUs (AMD EPYC), summing to 4.0 min.", "r²SCAN+rVV10 single point with band energies, 3 runs (49 atoms, 112 k-points, spin-polarised): from 49 s (bands at 30 k-points) to 78 s (bands at 118 k-points) on 16 vCPUs (AMD EPYC), summing to 3.1 min.", "Together these used 2.9 vCPU-hours."]}}